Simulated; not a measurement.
{"material": "amorphous Y₀.₆Nb₀.₄O₁.₁₆N₀.₅ on GaN", "family": "amorphous insulators on GaN and silicon carbide", "design": {"channel": "GaN", "host": "Y", "guest": "Nb", "share": 0.4, "nitrogen": 0.3}, "what": "one periodic stack of amorphous Y₀.₆Nb₀.₄O₁.₁₆N₀.₅ and GaN(0001), with two interfaces", "formula": "Ga120Nb16Y24H18N142O52", "method": "Quenched from the melt with the learned potential PET-MAD, and partly relaxed in r²SCAN with the channel's inner planes held. The barriers use this stack's line-up, HSE06 edges for the channel, and dielectric-dependent PBE0 edges for the vibrating glass. The channel is two mirrored halves, whose backs are capped with hydrogen and face each other across a gap.", "check_against_measurements": {"summary": "Barriers for holes were compared with 18 photoemission values from three groups, mostly of simple oxides on GaN. A change of insulator within one group's values was 0.63 eV off, against 1.03 eV for predicting no change, but among the metal oxides alone it was hardly better than predicting no change. Barriers for electrons failed the same check (1.6 eV off, no better than no change), and oxynitrides, the interface's own dipole and the other properties are unchecked.", "properties": {"barrier for holes": {"bar": "missed, with an error in a change of 0.63 eV, where 0.5 was allowed and predicting no change gives 1.03", "least_change_taken_as_resolved": "0.65 eV"}}, "failed": {"barrier for electrons": "an error in a change of 1.63 eV, against a bar of 0.50 and 1.60 for predicting no change"}}, "known_limit": "Against 12 measured cases on GaN and SiC, ten of this method's conduction edges were within about 0.8 eV, as often high as low. MgO's was about 3 eV too low, and that of an oxide of Al and Ti 1.5 eV too high. So a change in the barrier for electrons between insulators was no better than predicting none.", "caveats": ["By our own rule, a cell is partly crystallised if its cations' strongest Bragg peak is over half a perfect crystal's. Glassy ones have 0.15 to 0.4 of it, and some lie between.", "The hybrid's gaps of these glasses can miss those of real films by about 2 eV either way. Silica's is 9.9 eV against a measured 8.9 (Afanas'ev and Stesmans, 2000), and MgO's barriers on GaN are 2.3 eV for holes and 0.1 for electrons, against a measured 1.2 and 2.8 (Supardan and colleagues, 2019)."], "quench_ps": 13.8, "partly_crystallised": false, "strongest_bragg_peak_of_the_cations": 0.297, "barriers_ev": {"electrons": 0.964, "holes": -0.06}, "r2scan_gap_at_one_k_point_ev": 1.465, "largest_force_left_ev_angstrom": 0.168, "structure_from_learned_potential": {"lattice_angstrom": [[9.567, 5.524, 0.0], [-9.567, 5.524, 0.0], [0.0, 0.0, 46.289]], "sites_fractional": [["Ga", 0.9922, 0.4942, 0.6051], ["Ga", 0.175, 0.8366, 0.604], ["Ga", 0.0157, 0.0111, 0.6052], ["Ga", 0.1731, 0.3446, 0.6074], ["Ga", 0.3379, 0.673, 0.6058], ["Ga", 0.3373, 0.1728, 0.6068], ["Ga", 0.5049, 0.5053, 0.6067], ["Ga", 0.6641, 0.8347, 0.6032], ["Ga", 0.5113, 0.0173, 0.6129], ["Ga", 0.6703, 0.3441, 0.6094], ["Ga", 0.8409, 0.6895, 0.606], ["Ga", 0.843, 0.1665, 0.6022], ["N", 0.1658, 0.6636, 0.5928], ["N", 0.3427, 0.0072, 0.5941], ["N", 0.1758, 0.1791, 0.5917], ["N", 0.3401, 0.5079, 0.5923], ["N", 0.5004, 0.8464, 0.5932], ["N", 0.5047, 0.3381, 0.5934], ["N", 0.6685, 0.6705, 0.591], ["N", 0.8395, 0.9972, 0.5909], ["N", 0.6763, 0.1781, 0.5943], ["N", 0.8331, 0.5123, 0.5938], ["N", 0.0124, 0.8437, 0.5909], ["N", 0.0058, 0.3367, 0.591], ["Ga", 0.1666, 0.6657, 0.55], ["Ga", 0.336, 0.0018, 0.551], ["Ga", 0.1682, 0.1687, 0.55], ["Ga", 0.3341, 0.5006, 0.5503], ["Ga", 0.4994, 0.836, 0.5506], ["Ga", 0.5009, 0.3341, 0.5507], ["Ga", 0.6666, 0.6663, 0.5495], ["Ga", 0.8343, 0.9989, 0.5491], ["Ga", 0.6664, 0.1678, 0.5511], ["Ga", 0.8322, 0.5012, 0.5508], ["Ga", 0.0012, 0.8344, 0.5493], ["Ga", 0.0018, 0.3341, 0.5493], ["N", 0.0, 0.5, 0.5362], ["N", 0.1667, 0.8333, 0.5362], ["N", 0.0, 0.0, 0.5362], ["N", 0.1667, 0.3333, 0.5362], ["N", 0.3333, 0.6667, 0.5362], ["N", 0.3333, 0.1667, 0.5362], ["N", 0.5, 0.5, 0.5362], ["N", 0.6667, 0.8333, 0.5362], ["N", 0.5, 0.0, 0.5362], ["N", 0.6667, 0.3333, 0.5362], ["N", 0.8333, 0.6667, 0.5362], ["N", 0.8333, 0.1667, 0.5362], ["Ga", 0.0, 0.5, 0.4939], ["Ga", 0.1667, 0.8333, 0.4939], ["Ga", 0.0, 0.0, 0.4939], ["Ga", 0.1667, 0.3333, 0.4939], ["Ga", 0.3333, 0.6667, 0.4939], ["Ga", 0.3333, 0.1667, 0.4939], ["Ga", 0.5, 0.5, 0.4939], ["Ga", 0.6667, 0.8333, 0.4939], ["Ga", 0.5, 0.0, 0.4939], ["Ga", 0.6667, 0.3333, 0.4939], ["Ga", 0.8333, 0.6667, 0.4939], ["Ga", 0.8333, 0.1667, 0.4939], ["N", 0.1667, 0.6667, 0.4801], ["N", 0.3333, 1.0, 0.4801], ["N", 0.1667, 0.1667, 0.4801], ["N", 0.3333, 0.5, 0.4801], ["N", 0.5, 0.8333, 0.4801], ["N", 0.5, 0.3333, 0.4801], ["N", 0.6667, 0.6667, 0.4801], ["N", 0.8333, 1.0, 0.4801], ["N", 0.6667, 0.1667, 0.4801], ["N", 0.8333, 0.5, 0.4801], ["N", 0.0, 0.8333, 0.4801], ["N", 1.0, 0.3333, 0.4801], ["Ga", 0.1667, 0.6667, 0.4378], ["Ga", 0.3333, 1.0, 0.4378], ["Ga", 0.1667, 0.1667, 0.4378], ["Ga", 0.3333, 0.5, 0.4378], ["Ga", 0.5, 0.8333, 0.4378], ["Ga", 0.5, 0.3333, 0.4378], ["Ga", 0.6667, 0.6667, 0.4378], ["Ga", 0.8333, 1.0, 0.4378], ["Ga", 0.6667, 0.1667, 0.4378], ["Ga", 0.8333, 0.5, 0.4378], ["Ga", 0.0, 0.8333, 0.4378], ["Ga", 1.0, 0.3333, 0.4378], ["N", 0.0, 0.5, 0.424], ["N", 0.1667, 0.8333, 0.424], ["N", 0.0, 0.0, 0.424], ["N", 0.1667, 0.3333, 0.424], ["N", 0.3333, 0.6667, 0.424], ["N", 0.3333, 0.1667, 0.424], ["N", 0.5, 0.5, 0.424], ["N", 0.6667, 0.8333, 0.424], ["N", 0.5, 0.0, 0.424], ["N", 0.6667, 0.3333, 0.424], ["N", 0.8333, 0.6667, 0.424], ["N", 0.8333, 0.1667, 0.424], ["Ga", 0.0, 0.5, 0.3817], ["Ga", 0.1667, 0.8333, 0.3817], ["Ga", 0.0, 0.0, 0.3817], ["Ga", 0.1667, 0.3333, 0.3817], ["Ga", 0.3333, 0.6667, 0.3817], ["Ga", 0.3333, 0.1667, 0.3817], ["Ga", 0.5, 0.5, 0.3817], ["Ga", 0.6667, 0.8333, 0.3817], ["Ga", 0.5, 0.0, 0.3817], ["Ga", 0.6667, 0.3333, 0.3817], ["Ga", 0.8333, 0.6667, 0.3817], ["Ga", 0.8333, 0.1667, 0.3817], ["N", 0.1667, 0.6667, 0.3679], ["N", 0.3333, 1.0, 0.3679], ["N", 0.1667, 0.1667, 0.3679], ["N", 0.3333, 0.5, 0.3679], ["N", 0.5, 0.8333, 0.3679], ["N", 0.5, 0.3333, 0.3679], ["N", 0.6667, 0.6667, 0.3679], ["N", 0.8333, 1.0, 0.3679], ["N", 0.6667, 0.1667, 0.3679], ["N", 0.8333, 0.5, 0.3679], ["N", 0.0, 0.8333, 0.3679], ["N", 1.0, 0.3333, 0.3679], ["H", 0.3333, 1.0, 0.3458], ["H", 0.1667, 0.1667, 0.3458], ["H", 0.3333, 0.5, 0.3458], ["H", 0.5, 0.8333, 0.3458], ["H", 0.6667, 0.6667, 0.3458], ["H", 0.6667, 0.1667, 0.3458], ["H", 0.8333, 0.5, 0.3458], ["H", 0.0, 0.8333, 0.3458], ["H", 1.0, 0.3333, 0.3458], ["Ga", 0.0016, 0.4947, 0.9982], ["Ga", 0.1622, 0.8279, 0.0004], ["Ga", 0.0013, 0.0009, 0.0077], ["Ga", 0.1681, 0.3336, 0.9984], ["Ga", 0.3338, 0.6643, 0.9994], ["Ga", 0.3299, 0.1568, 0.9987], ["Ga", 0.4945, 0.4935, 0.9977], ["Ga", 0.6628, 0.8347, 0.998], ["Ga", 0.4977, 0.0034, 0.0004], ["Ga", 0.665, 0.331, 0.0062], ["Ga", 0.8288, 0.6712, 0.996], ["Ga", 0.8345, 0.166, 0.0029], ["N", 0.1647, 0.6615, 0.0135], ["N", 0.3278, 0.9937, 0.0148], ["N", 0.1685, 0.1675, 0.0142], ["N", 0.3332, 0.497, 0.0136], ["N", 0.4996, 0.8357, 0.0134], ["N", 0.4955, 0.3267, 0.0137], ["N", 0.6621, 0.6657, 0.0115], ["N", 0.8311, 0.9956, 0.0147], ["N", 0.6681, 0.1672, 0.0158], ["N", 0.8334, 0.5037, 0.0112], ["N", 0.994, 0.8293, 0.0139], ["N", 0.002, 0.3321, 0.0143], ["Ga", 0.1672, 0.6658, 0.0556], ["Ga", 0.3328, 0.9993, 0.0563], ["Ga", 0.1689, 0.1691, 0.0568], ["Ga", 0.3335, 0.4999, 0.0556], ["Ga", 0.4998, 0.8333, 0.0556], ["Ga", 0.4979, 0.3328, 0.0564], ["Ga", 0.666, 0.6666, 0.0547], ["Ga", 0.8312, 0.9986, 0.0572], ["Ga", 0.6663, 0.1655, 0.0576], ["Ga", 0.8354, 0.5024, 0.0557], ["Ga", 0.9993, 0.831, 0.0567], ["Ga", 0.0015, 0.3342, 0.0561], ["N", 0.0, 0.5, 0.0699], ["N", 0.1667, 0.8333, 0.0699], ["N", 0.0, 0.0, 0.0699], ["N", 0.1667, 0.3333, 0.0699], ["N", 0.3333, 0.6667, 0.0699], ["N", 0.3333, 0.1667, 0.0699], ["N", 0.5, 0.5, 0.0699], ["N", 0.6667, 0.8333, 0.0699], ["N", 0.5, 0.0, 0.0699], ["N", 0.6667, 0.3333, 0.0699], ["N", 0.8333, 0.6667, 0.0699], ["N", 0.8333, 0.1667, 0.0699], ["Ga", 0.0, 0.5, 0.1122], ["Ga", 0.1667, 0.8333, 0.1122], ["Ga", 0.0, 0.0, 0.1122], ["Ga", 0.1667, 0.3333, 0.1122], ["Ga", 0.3333, 0.6667, 0.1122], ["Ga", 0.3333, 0.1667, 0.1122], ["Ga", 0.5, 0.5, 0.1122], ["Ga", 0.6667, 0.8333, 0.1122], ["Ga", 0.5, 0.0, 0.1122], ["Ga", 0.6667, 0.3333, 0.1122], ["Ga", 0.8333, 0.6667, 0.1122], ["Ga", 0.8333, 0.1667, 0.1122], ["N", 0.1667, 0.6667, 0.126], ["N", 0.3333, 1.0, 0.126], ["N", 0.1667, 0.1667, 0.126], ["N", 0.3333, 0.5, 0.126], ["N", 0.5, 0.8333, 0.126], ["N", 0.5, 0.3333, 0.126], ["N", 0.6667, 0.6667, 0.126], ["N", 0.8333, 1.0, 0.126], ["N", 0.6667, 0.1667, 0.126], ["N", 0.8333, 0.5, 0.126], ["N", 0.0, 0.8333, 0.126], ["N", 1.0, 0.3333, 0.126], ["Ga", 0.1667, 0.6667, 0.1683], ["Ga", 0.3333, 1.0, 0.1683], ["Ga", 0.1667, 0.1667, 0.1683], ["Ga", 0.3333, 0.5, 0.1683], ["Ga", 0.5, 0.8333, 0.1683], ["Ga", 0.5, 0.3333, 0.1683], ["Ga", 0.6667, 0.6667, 0.1683], ["Ga", 0.8333, 1.0, 0.1683], ["Ga", 0.6667, 0.1667, 0.1683], ["Ga", 0.8333, 0.5, 0.1683], ["Ga", 0.0, 0.8333, 0.1683], ["Ga", 1.0, 0.3333, 0.1683], ["N", 0.0, 0.5, 0.1822], ["N", 0.1667, 0.8333, 0.1822], ["N", 0.0, 0.0, 0.1822], ["N", 0.1667, 0.3333, 0.1822], ["N", 0.3333, 0.6667, 0.1822], ["N", 0.3333, 0.1667, 0.1822], ["N", 0.5, 0.5, 0.1822], ["N", 0.6667, 0.8333, 0.1822], ["N", 0.5, 0.0, 0.1822], ["N", 0.6667, 0.3333, 0.1822], ["N", 0.8333, 0.6667, 0.1822], ["N", 0.8333, 0.1667, 0.1822], ["Ga", 0.0, 0.5, 0.2244], ["Ga", 0.1667, 0.8333, 0.2244], ["Ga", 0.0, 0.0, 0.2244], ["Ga", 0.1667, 0.3333, 0.2244], ["Ga", 0.3333, 0.6667, 0.2244], ["Ga", 0.3333, 0.1667, 0.2244], ["Ga", 0.5, 0.5, 0.2244], ["Ga", 0.6667, 0.8333, 0.2244], ["Ga", 0.5, 0.0, 0.2244], ["Ga", 0.6667, 0.3333, 0.2244], ["Ga", 0.8333, 0.6667, 0.2244], ["Ga", 0.8333, 0.1667, 0.2244], ["N", 0.1667, 0.6667, 0.2383], ["N", 0.3333, 1.0, 0.2383], ["N", 0.1667, 0.1667, 0.2383], ["N", 0.3333, 0.5, 0.2383], ["N", 0.5, 0.8333, 0.2383], ["N", 0.5, 0.3333, 0.2383], ["N", 0.6667, 0.6667, 0.2383], ["N", 0.8333, 1.0, 0.2383], ["N", 0.6667, 0.1667, 0.2383], ["N", 0.8333, 0.5, 0.2383], ["N", 0.0, 0.8333, 0.2383], ["N", 1.0, 0.3333, 0.2383], ["H", 0.3333, 1.0, 0.2603], ["H", 0.1667, 0.1667, 0.2603], ["H", 0.3333, 0.5, 0.2603], ["H", 0.5, 0.8333, 0.2603], ["H", 0.6667, 0.6667, 0.2603], ["H", 0.6667, 0.1667, 0.2603], ["H", 0.8333, 0.5, 0.2603], ["H", 0.0, 0.8333, 0.2603], ["H", 1.0, 0.3333, 0.2603], ["O", 0.1333, 0.8099, 0.9619], ["N", 0.3562, 0.8386, 0.8444], ["Y", 0.3438, 0.0416, 0.8415], ["Nb", 0.0418, 0.8508, 0.6663], ["O", 0.156, 0.5935, 0.7168], ["N", 0.7041, 0.383, 0.7883], ["Y", 0.9591, 0.4877, 0.7998], ["Y", 0.4919, 0.0075, 0.7594], ["Y", 0.828, 0.8632, 0.9264], ["Nb", 0.839, 0.9592, 0.6583], ["Nb", 0.645, 0.0327, 0.9402], ["O", 0.6745, 0.869, 0.9579], ["Y", 0.174, 0.6155, 0.8751], ["O", 0.5492, 0.8445, 0.7367], ["O", 0.18, 0.7428, 0.9101], ["N", 0.4909, 0.4578, 0.9579], ["N", 0.335, 0.5655, 0.8959], ["N", 0.0265, 0.0882, 0.9166], ["O", 0.641, 0.5937, 0.7674], ["O", 0.4928, 0.386, 0.9], ["O", 0.7611, 0.4576, 0.922], ["Y", 0.9812, 0.2853, 0.9333], ["O", 0.4434, 0.0881, 0.7991], ["O", 0.8257, 0.3228, 0.8354], ["Nb", 0.1972, 0.2236, 0.6678], ["Nb", 0.7087, 0.8685, 0.7169], ["Nb", 0.7522, 0.843, 0.8436], ["O", 0.1462, 0.1798, 0.8589], ["O", 0.6812, 0.1052, 0.7895], ["N", 0.9771, 0.6843, 0.6883], ["O", 0.2731, 0.5026, 0.754], ["N", 0.1876, 0.3604, 0.6486], ["O", 0.298, 0.1223, 0.9604], ["Y", 0.0661, 0.3579, 0.7274], ["Y", 0.7589, 0.3386, 0.883], ["Nb", 0.044, 0.0319, 0.7281], ["O", 0.0855, 0.1809, 0.755], ["O", 0.165, 0.8098, 0.6448], ["N", 0.8935, 0.8531, 0.8792], ["Y", 0.482, 0.4744, 0.7278], ["Y", 0.9871, 0.6297, 0.9334], ["Nb", 0.5045, 0.6698, 0.6647], ["N", 0.5522, 0.765, 0.8451], ["O", 0.9384, 0.3352, 0.7644], ["O", 0.7459, 0.0138, 0.6909], ["O", 0.9437, 0.5892, 0.8777], ["O", 0.6357, 0.4257, 0.7097], ["N", 0.8623, 0.769, 0.6454], ["Y", 0.7635, 0.3707, 0.7393], ["Y", 0.8769, 0.1013, 0.7836], ["O", 0.5764, 0.1612, 0.7245], ["O", 0.0525, 0.9024, 0.7548], ["Y", 0.5705, 0.9596, 0.8707], ["N", 0.0436, 0.037, 0.6472], ["N", 0.5286, 0.5351, 0.6477], ["O", 0.5228, 0.3246, 0.8298], ["O", 0.5436, 0.0788, 0.6515], ["Y", 0.86, 0.7419, 0.78], ["Y", 0.4994, 0.5414, 0.8649], ["O", 0.8456, 0.9416, 0.7474], ["Nb", 0.3418, 0.6861, 0.7368], ["N", 0.4309, 0.515, 0.8168], ["N", 0.5153, 0.0581, 0.9614], ["N", 0.1244, 0.8873, 0.8555], ["Y", 0.2255, 0.3782, 0.7942], ["Y", 0.9735, 0.2324, 0.8566], ["Nb", 0.6201, 0.5117, 0.9279], ["O", 0.0611, 0.185, 0.7001], ["O", 0.2737, 0.0729, 0.9003], ["O", 0.9466, 0.6732, 0.8152], ["O", 0.9042, 0.9117, 0.6963], ["Y", 0.0872, 0.752, 0.73], ["Y", 0.7806, 0.2387, 0.6666], ["O", 0.8296, 0.6941, 0.955], ["O", 0.3398, 0.6726, 0.6471], ["O", 0.9999, 0.3881, 0.8901], ["O", 0.861, 0.1331, 0.6416], ["Nb", 0.5377, 0.4475, 0.7975], ["N", 0.6444, 0.6945, 0.6994], ["N", 0.6504, 0.835, 0.6445], ["O", 0.3128, 0.8443, 0.7333], ["O", 0.7897, 0.0262, 0.8587], ["O", 0.824, 0.1477, 0.9639], ["N", 0.8345, 0.8982, 0.8076], ["O", 0.9358, 0.5976, 0.7584], ["O", 0.5683, 0.1473, 0.8563], ["Nb", 0.4493, 0.6855, 0.9249], ["O", 0.0269, 0.2407, 0.8128], ["O", 0.1573, 0.9864, 0.7019], ["N", 0.1873, 0.5507, 0.824], ["O", 0.9573, 0.4491, 0.6441], ["O", 0.3975, 0.3418, 0.771], ["Nb", 0.9461, 0.731, 0.855], ["O", 0.9949, 0.4708, 0.9588], ["Y", 0.4828, 0.2081, 0.6827], ["Y", 0.291, 0.2614, 0.9309], ["Nb", 0.6394, 0.2313, 0.8132], ["O", 0.3911, 0.6096, 0.7044], ["O", 0.3841, 0.7622, 0.7793], ["Nb", 0.3742, 0.7113, 0.8198], ["O", 0.6707, 0.3589, 0.6512], ["O", 0.3326, 0.181, 0.6472], ["O", 0.7218, 0.6441, 0.8457], ["O", 0.8918, 0.3515, 0.7043], ["O", 0.1623, 0.3164, 0.9592], ["O", 0.3523, 0.6573, 0.9605], ["N", 0.7333, 0.1533, 0.9084], ["Nb", 0.0928, 0.0291, 0.8833], ["Y", 0.126, 0.6003, 0.6679], ["N", 0.6217, 0.6729, 0.9107], ["Y", 0.7392, 0.5667, 0.6729], ["Y", 0.3087, 0.9405, 0.9332], ["N", 0.4916, 0.8749, 0.9153], ["O", 0.3473, 0.2976, 0.6989]]}, "structure_after_r2scan": {"lattice_angstrom": [[9.567, 5.524, 0.0], [-9.567, 5.524, 0.0], [0.0, 0.0, 46.289]], "sites_fractional": [["Ga", 0.9904, 0.4918, 0.6053], ["Ga", 0.172, 0.8341, 0.6047], ["Ga", 0.0129, 0.0082, 0.6055], ["Ga", 0.171, 0.3416, 0.6076], ["Ga", 0.3361, 0.6711, 0.6061], ["Ga", 0.3346, 0.1699, 0.6074], ["Ga", 0.5027, 0.5032, 0.6068], ["Ga", 0.6612, 0.8315, 0.6035], ["Ga", 0.509, 0.0152, 0.6127], ["Ga", 0.668, 0.3419, 0.6093], ["Ga", 0.8388, 0.6868, 0.6064], ["Ga", 0.8409, 0.1634, 0.6026], ["N", 0.1641, 0.662, 0.593], ["N", 0.3397, 0.0045, 0.5943], ["N", 0.1738, 0.1764, 0.5919], ["N", 0.338, 0.506, 0.5924], ["N", 0.498, 0.8439, 0.5931], ["N", 0.5017, 0.3353, 0.5935], ["N", 0.6666, 0.6681, 0.591], ["N", 0.8369, 0.9944, 0.5909], ["N", 0.6748, 0.1762, 0.5942], ["N", 0.8316, 0.5101, 0.5937], ["N", 0.0105, 0.8415, 0.5911], ["N", 0.0036, 0.3339, 0.5911], ["Ga", 0.1664, 0.6656, 0.5503], ["Ga", 0.3355, 0.0014, 0.5512], ["Ga", 0.168, 0.1684, 0.5502], ["Ga", 0.3339, 0.5004, 0.5504], ["Ga", 0.4991, 0.8357, 0.5507], ["Ga", 0.5004, 0.3337, 0.5509], ["Ga", 0.6665, 0.6662, 0.5496], ["Ga", 0.8341, 0.9986, 0.5492], ["Ga", 0.6664, 0.1677, 0.5512], ["Ga", 0.832, 0.5012, 0.5509], ["Ga", 0.001, 0.8343, 0.5496], ["Ga", 0.0016, 0.3337, 0.5495], ["N", 0.0, 0.5, 0.5362], ["N", 0.1667, 0.8333, 0.5362], ["N", 0.0, 0.0, 0.5362], ["N", 0.1667, 0.3333, 0.5362], ["N", 0.3333, 0.6667, 0.5362], ["N", 0.3333, 0.1667, 0.5362], ["N", 0.5, 0.5, 0.5362], ["N", 0.6667, 0.8333, 0.5362], ["N", 0.5, 0.0, 0.5362], ["N", 0.6667, 0.3333, 0.5362], ["N", 0.8333, 0.6667, 0.5362], ["N", 0.8333, 0.1667, 0.5362], ["Ga", 0.0, 0.5, 0.4939], ["Ga", 0.1667, 0.8333, 0.4939], ["Ga", 0.0, 0.0, 0.4939], ["Ga", 0.1667, 0.3333, 0.4939], ["Ga", 0.3333, 0.6667, 0.4939], ["Ga", 0.3333, 0.1667, 0.4939], ["Ga", 0.5, 0.5, 0.4939], ["Ga", 0.6667, 0.8333, 0.4939], ["Ga", 0.5, 0.0, 0.4939], ["Ga", 0.6667, 0.3333, 0.4939], ["Ga", 0.8333, 0.6667, 0.4939], ["Ga", 0.8333, 0.1667, 0.4939], ["N", 0.1667, 0.6667, 0.4801], ["N", 0.3333, 1.0, 0.4801], ["N", 0.1667, 0.1667, 0.4801], ["N", 0.3333, 0.5, 0.4801], ["N", 0.5, 0.8333, 0.4801], ["N", 0.5, 0.3333, 0.4801], ["N", 0.6667, 0.6667, 0.4801], ["N", 0.8333, 1.0, 0.4801], ["N", 0.6667, 0.1667, 0.4801], ["N", 0.8333, 0.5, 0.4801], ["N", 0.0, 0.8333, 0.4801], ["N", 1.0, 0.3333, 0.4801], ["Ga", 0.1667, 0.6667, 0.4378], ["Ga", 0.3333, 1.0, 0.4378], ["Ga", 0.1667, 0.1667, 0.4378], ["Ga", 0.3333, 0.5, 0.4378], ["Ga", 0.5, 0.8333, 0.4378], ["Ga", 0.5, 0.3333, 0.4378], ["Ga", 0.6667, 0.6667, 0.4378], ["Ga", 0.8333, 1.0, 0.4378], ["Ga", 0.6667, 0.1667, 0.4378], ["Ga", 0.8333, 0.5, 0.4378], ["Ga", 0.0, 0.8333, 0.4378], ["Ga", 1.0, 0.3333, 0.4378], ["N", 0.0, 0.5, 0.424], ["N", 0.1667, 0.8333, 0.424], ["N", 0.0, 0.0, 0.424], ["N", 0.1667, 0.3333, 0.424], ["N", 0.3333, 0.6667, 0.424], ["N", 0.3333, 0.1667, 0.424], ["N", 0.5, 0.5, 0.424], ["N", 0.6667, 0.8333, 0.424], ["N", 0.5, 0.0, 0.424], ["N", 0.6667, 0.3333, 0.424], ["N", 0.8333, 0.6667, 0.424], ["N", 0.8333, 0.1667, 0.424], ["Ga", 0.0, 0.5, 0.3817], ["Ga", 0.1667, 0.8333, 0.3817], ["Ga", 0.0, 0.0, 0.3817], ["Ga", 0.1667, 0.3333, 0.3817], ["Ga", 0.3333, 0.6667, 0.3817], ["Ga", 0.3333, 0.1667, 0.3817], ["Ga", 0.5, 0.5, 0.3817], ["Ga", 0.6667, 0.8333, 0.3817], ["Ga", 0.5, 0.0, 0.3817], ["Ga", 0.6667, 0.3333, 0.3817], ["Ga", 0.8333, 0.6667, 0.3817], ["Ga", 0.8333, 0.1667, 0.3817], ["N", 0.1667, 0.6667, 0.3679], ["N", 0.3333, 1.0, 0.3679], ["N", 0.1667, 0.1667, 0.3679], ["N", 0.3333, 0.5, 0.3679], ["N", 0.5, 0.8333, 0.3679], ["N", 0.5, 0.3333, 0.3679], ["N", 0.6667, 0.6667, 0.3679], ["N", 0.8333, 1.0, 0.3679], ["N", 0.6667, 0.1667, 0.3679], ["N", 0.8333, 0.5, 0.3679], ["N", 0.0, 0.8333, 0.3679], ["N", 1.0, 0.3333, 0.3679], ["H", 0.3333, 1.0, 0.3458], ["H", 0.1667, 0.1667, 0.3458], ["H", 0.3333, 0.5, 0.3458], ["H", 0.5, 0.8333, 0.3458], ["H", 0.6667, 0.6667, 0.3458], ["H", 0.6667, 0.1667, 0.3458], ["H", 0.8333, 0.5, 0.3458], ["H", 0.0, 0.8333, 0.3458], ["H", 1.0, 0.3333, 0.3458], ["Ga", 0.001, 0.4937, 0.998], ["Ga", 0.1614, 0.8268, 0.0001], ["Ga", 0.0009, 0.0002, 0.0074], ["Ga", 0.1669, 0.3319, 0.9981], ["Ga", 0.333, 0.6634, 0.9992], ["Ga", 0.3282, 0.1555, 0.998], ["Ga", 0.4926, 0.4918, 0.9974], ["Ga", 0.6621, 0.8336, 0.9979], ["Ga", 0.497, 0.0031, 0.9995], ["Ga", 0.6636, 0.3292, 0.005], ["Ga", 0.8276, 0.6701, 0.9958], ["Ga", 0.8333, 0.1646, 0.0025], ["N", 0.1642, 0.6607, 0.0135], ["N", 0.3274, 0.9931, 0.0145], ["N", 0.1681, 0.1667, 0.0142], ["N", 0.3318, 0.4959, 0.0136], ["N", 0.499, 0.8351, 0.0132], ["N", 0.4945, 0.3254, 0.0134], ["N", 0.661, 0.6643, 0.0115], ["N", 0.8306, 0.9947, 0.0147], ["N", 0.6675, 0.1663, 0.0155], ["N", 0.8322, 0.5026, 0.0111], ["N", 0.9933, 0.8284, 0.0138], ["N", 0.001, 0.3308, 0.0142], ["Ga", 0.1671, 0.6656, 0.0554], ["Ga", 0.3328, 0.9993, 0.0559], ["Ga", 0.169, 0.1692, 0.0564], ["Ga", 0.3332, 0.4997, 0.0553], ["Ga", 0.4996, 0.8334, 0.0553], ["Ga", 0.4979, 0.3325, 0.056], ["Ga", 0.6658, 0.6664, 0.0545], ["Ga", 0.8312, 0.9986, 0.057], ["Ga", 0.6662, 0.1656, 0.0572], ["Ga", 0.8349, 0.5021, 0.0553], ["Ga", 0.9991, 0.8308, 0.0564], ["Ga", 0.0014, 0.334, 0.0558], ["N", 0.0, 0.5, 0.0699], ["N", 0.1667, 0.8333, 0.0699], ["N", 0.0, 0.0, 0.0699], ["N", 0.1667, 0.3333, 0.0699], ["N", 0.3333, 0.6667, 0.0699], ["N", 0.3333, 0.1667, 0.0699], ["N", 0.5, 0.5, 0.0699], ["N", 0.6667, 0.8333, 0.0699], ["N", 0.5, 0.0, 0.0699], ["N", 0.6667, 0.3333, 0.0699], ["N", 0.8333, 0.6667, 0.0699], ["N", 0.8333, 0.1667, 0.0699], ["Ga", 0.0, 0.5, 0.1122], ["Ga", 0.1667, 0.8333, 0.1122], ["Ga", 0.0, 0.0, 0.1122], ["Ga", 0.1667, 0.3333, 0.1122], ["Ga", 0.3333, 0.6667, 0.1122], ["Ga", 0.3333, 0.1667, 0.1122], ["Ga", 0.5, 0.5, 0.1122], ["Ga", 0.6667, 0.8333, 0.1122], ["Ga", 0.5, 0.0, 0.1122], ["Ga", 0.6667, 0.3333, 0.1122], ["Ga", 0.8333, 0.6667, 0.1122], ["Ga", 0.8333, 0.1667, 0.1122], ["N", 0.1667, 0.6667, 0.126], ["N", 0.3333, 1.0, 0.126], ["N", 0.1667, 0.1667, 0.126], ["N", 0.3333, 0.5, 0.126], ["N", 0.5, 0.8333, 0.126], ["N", 0.5, 0.3333, 0.126], ["N", 0.6667, 0.6667, 0.126], ["N", 0.8333, 1.0, 0.126], ["N", 0.6667, 0.1667, 0.126], ["N", 0.8333, 0.5, 0.126], ["N", 0.0, 0.8333, 0.126], ["N", 1.0, 0.3333, 0.126], ["Ga", 0.1667, 0.6667, 0.1683], ["Ga", 0.3333, 1.0, 0.1683], ["Ga", 0.1667, 0.1667, 0.1683], ["Ga", 0.3333, 0.5, 0.1683], ["Ga", 0.5, 0.8333, 0.1683], ["Ga", 0.5, 0.3333, 0.1683], ["Ga", 0.6667, 0.6667, 0.1683], ["Ga", 0.8333, 1.0, 0.1683], ["Ga", 0.6667, 0.1667, 0.1683], ["Ga", 0.8333, 0.5, 0.1683], ["Ga", 0.0, 0.8333, 0.1683], ["Ga", 1.0, 0.3333, 0.1683], ["N", 0.0, 0.5, 0.1822], ["N", 0.1667, 0.8333, 0.1822], ["N", 0.0, 0.0, 0.1822], ["N", 0.1667, 0.3333, 0.1822], ["N", 0.3333, 0.6667, 0.1822], ["N", 0.3333, 0.1667, 0.1822], ["N", 0.5, 0.5, 0.1822], ["N", 0.6667, 0.8333, 0.1822], ["N", 0.5, 0.0, 0.1822], ["N", 0.6667, 0.3333, 0.1822], ["N", 0.8333, 0.6667, 0.1822], ["N", 0.8333, 0.1667, 0.1822], ["Ga", 0.0, 0.5, 0.2244], ["Ga", 0.1667, 0.8333, 0.2244], ["Ga", 0.0, 0.0, 0.2244], ["Ga", 0.1667, 0.3333, 0.2244], ["Ga", 0.3333, 0.6667, 0.2244], ["Ga", 0.3333, 0.1667, 0.2244], ["Ga", 0.5, 0.5, 0.2244], ["Ga", 0.6667, 0.8333, 0.2244], ["Ga", 0.5, 0.0, 0.2244], ["Ga", 0.6667, 0.3333, 0.2244], ["Ga", 0.8333, 0.6667, 0.2244], ["Ga", 0.8333, 0.1667, 0.2244], ["N", 0.1667, 0.6667, 0.2383], ["N", 0.3333, 1.0, 0.2383], ["N", 0.1667, 0.1667, 0.2383], ["N", 0.3333, 0.5, 0.2383], ["N", 0.5, 0.8333, 0.2383], ["N", 0.5, 0.3333, 0.2383], ["N", 0.6667, 0.6667, 0.2383], ["N", 0.8333, 1.0, 0.2383], ["N", 0.6667, 0.1667, 0.2383], ["N", 0.8333, 0.5, 0.2383], ["N", 0.0, 0.8333, 0.2383], ["N", 1.0, 0.3333, 0.2383], ["H", 0.3333, 1.0, 0.2603], ["H", 0.1667, 0.1667, 0.2603], ["H", 0.3333, 0.5, 0.2603], ["H", 0.5, 0.8333, 0.2603], ["H", 0.6667, 0.6667, 0.2603], ["H", 0.6667, 0.1667, 0.2603], ["H", 0.8333, 0.5, 0.2603], ["H", 0.0, 0.8333, 0.2603], ["H", 1.0, 0.3333, 0.2603], ["O", 0.1316, 0.8065, 0.9617], ["N", 0.3531, 0.8327, 0.8446], ["Y", 0.336, 0.0345, 0.8425], ["Nb", 0.0318, 0.8419, 0.6677], ["O", 0.1425, 0.5817, 0.7172], ["N", 0.6916, 0.3734, 0.79], ["Y", 0.9512, 0.4633, 0.8018], ["Y", 0.4769, 0.9949, 0.7608], ["Y", 0.8237, 0.86, 0.9256], ["Nb", 0.8315, 0.9512, 0.659], ["Nb", 0.6411, 0.0261, 0.9401], ["O", 0.6737, 0.8654, 0.958], ["Y", 0.1684, 0.6103, 0.8752], ["O", 0.5313, 0.8363, 0.7351], ["O", 0.1773, 0.7399, 0.9101], ["N", 0.4855, 0.4551, 0.9578], ["N", 0.3299, 0.5576, 0.8961], ["N", 0.021, 0.0946, 0.9127], ["O", 0.626, 0.5741, 0.7671], ["O", 0.4892, 0.3796, 0.9], ["O", 0.7545, 0.4509, 0.9236], ["Y", 0.9766, 0.2801, 0.9331], ["O", 0.4286, 0.0723, 0.7999], ["O", 0.8121, 0.3141, 0.8373], ["Nb", 0.1881, 0.2153, 0.6684], ["Nb", 0.6942, 0.8643, 0.7167], ["Nb", 0.7462, 0.8333, 0.843], ["O", 0.1336, 0.1609, 0.8538], ["O", 0.667, 0.0941, 0.7906], ["N", 0.9679, 0.674, 0.6885], ["O", 0.2548, 0.4906, 0.7553], ["N", 0.18, 0.3506, 0.6485], ["O", 0.2891, 0.1168, 0.96], ["Y", 0.0496, 0.3461, 0.7281], ["Y", 0.75, 0.3296, 0.8843], ["Nb", 0.0294, 0.023, 0.7297], ["O", 0.0773, 0.1711, 0.7567], ["O", 0.1573, 0.8069, 0.6453], ["N", 0.8848, 0.8466, 0.8785], ["Y", 0.4705, 0.4649, 0.7284], ["Y", 0.9833, 0.6252, 0.9333], ["Nb", 0.4988, 0.6633, 0.6654], ["N", 0.5467, 0.7539, 0.8451], ["O", 0.9159, 0.3153, 0.7638], ["O", 0.7343, 0.0087, 0.6904], ["O", 0.9358, 0.5836, 0.8803], ["O", 0.6232, 0.4139, 0.7096], ["N", 0.8554, 0.7611, 0.6454], ["Y", 0.7483, 0.3553, 0.7406], ["Y", 0.8618, 0.0893, 0.7859], ["O", 0.5589, 0.1494, 0.7256], ["O", 0.0202, 0.8808, 0.755], ["Y", 0.5653, 0.9497, 0.8706], ["N", 0.034, 0.0295, 0.6471], ["N", 0.5214, 0.5295, 0.6478], ["O", 0.4992, 0.2979, 0.8295], ["O", 0.5384, 0.0763, 0.6511], ["Y", 0.8427, 0.7112, 0.7829], ["Y", 0.4948, 0.5351, 0.8648], ["O", 0.8324, 0.9541, 0.7461], ["Nb", 0.3268, 0.6735, 0.7379], ["N", 0.423, 0.4981, 0.8172], ["N", 0.5137, 0.0594, 0.9607], ["N", 0.1153, 0.8754, 0.8559], ["Y", 0.2149, 0.3663, 0.7957], ["Y", 0.9664, 0.2229, 0.8584], ["Nb", 0.6149, 0.5068, 0.9279], ["O", 0.0499, 0.1753, 0.7007], ["O", 0.2645, 0.0675, 0.8994], ["O", 0.9395, 0.6503, 0.817], ["O", 0.8906, 0.9012, 0.6967], ["Y", 0.0692, 0.7367, 0.7314], ["Y", 0.7725, 0.2325, 0.6664], ["O", 0.8274, 0.6928, 0.9549], ["O", 0.3348, 0.6675, 0.6472], ["O", 0.9925, 0.3833, 0.8903], ["O", 0.8521, 0.1256, 0.6417], ["Nb", 0.521, 0.4257, 0.7972], ["N", 0.6342, 0.6874, 0.6995], ["N", 0.6442, 0.8298, 0.6444], ["O", 0.2925, 0.8292, 0.7362], ["O", 0.7819, 0.0198, 0.8555], ["O", 0.821, 0.1413, 0.9638], ["N", 0.8279, 0.8826, 0.807], ["O", 0.9228, 0.5788, 0.7593], ["O", 0.5598, 0.1383, 0.8579], ["Nb", 0.4446, 0.6771, 0.9249], ["O", 0.0068, 0.2511, 0.8132], ["O", 0.1424, 0.9767, 0.7027], ["N", 0.1834, 0.5437, 0.825], ["O", 0.9566, 0.4466, 0.6441], ["O", 0.3812, 0.3262, 0.7703], ["Nb", 0.9381, 0.7197, 0.8557], ["O", 0.9908, 0.4669, 0.959], ["Y", 0.4756, 0.2025, 0.6839], ["Y", 0.2844, 0.2555, 0.9299], ["Nb", 0.6269, 0.2207, 0.8148], ["O", 0.3774, 0.5985, 0.7051], ["O", 0.3824, 0.7522, 0.7797], ["Nb", 0.3688, 0.7043, 0.8206], ["O", 0.6667, 0.3565, 0.6505], ["O", 0.323, 0.1733, 0.6475], ["O", 0.7169, 0.6344, 0.8448], ["O", 0.8765, 0.3418, 0.7046], ["O", 0.1574, 0.3091, 0.9591], ["O", 0.3471, 0.6547, 0.9605], ["N", 0.732, 0.1442, 0.9083], ["Nb", 0.0845, 0.0215, 0.8812], ["Y", 0.1224, 0.5961, 0.6686], ["N", 0.6182, 0.6688, 0.9107], ["Y", 0.7321, 0.5597, 0.6736], ["Y", 0.305, 0.9374, 0.9326], ["N", 0.4909, 0.8684, 0.9155], ["O", 0.3378, 0.2884, 0.6991]]}, "definitions": "The barrier for holes is the channel's valence edge less the insulator's, and that for electrons is the insulator's conduction edge less the channel's. By our own rule, the glass's valence edge passes over one filled level for every 20 anions, which in oxides usually puts it 0.2 to 0.7 eV under the highest, and with nitrogen can put it further. Its conduction edge passes over up to as many empty levels that are spread over fewer than ten atoms.", "run_times": ["r²SCAN and HSE06 on the channel's crystal (4 atoms): 11 s on 16 vCPUs (Intel Xeon).", "melt, quench and vibrations of the glass with PET-MAD, 6 runs (106 atoms): 1,191 to 1,724 s each on 4 vCPUs (Intel Xeon).", "r²SCAN relaxation of the glass in the DFT code, 6 runs (106 atoms): 295 to 851 s each on 16 vCPUs (AMD EPYC, Intel Xeon).", "levels of the glass in the DFT code, once with HSE06 and twice with dielectric-dependent PBE0, 6 runs (106 atoms): 258 to 482 s each on 16 vCPUs (AMD EPYC, Intel Xeon).", "melt and quench of the insulator on the channel with PET-MAD, 10 runs (282 atoms): 883 to 2,421 s each on 16 vCPUs (AMD EPYC, Intel Xeon).", "r²SCAN relaxation of the stack in the DFT code, 10 runs (372 atoms): 315 to 1,817 s each on 16 vCPUs (AMD EPYC, Intel Xeon)."]}